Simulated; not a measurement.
{"what": "The passage of one Fe atom through monolayer 1H-WSe₂ with a vacancy of one W and all its six Se neighbours.", "series": ["Metals through monolayer 1H-WSe₂ with a vacancy of one W and all its six Se neighbours (the metal changes)", "Fe through openings in monolayer 1H-WSe₂ (the opening changes)"], "method": "Plane-wave PAW DFT in our DFT code, with a smooth cutoff about 510 eV, Gaussian smearing of 0.01 eV, a dipole correction and a search for lower electronic states at each minimum and top. Structures, and every value that names no other method, are from r²SCAN+rVV10 on Γ alone, at its own lattice constant. The values of HSE06+rVV10, rev-vdW-DF2, RPBE are single points at those structures, and not their own minima or saddles. HSE06's rVV10 has our DFT code's own fitted damping. RPBE has no dispersion. Each value under energies includes the change that r²SCAN+rVV10 gave on a Γ-centred 3×3 k-mesh. The periodic cell is neutral, with one guest, and the sheet free-standing, with no substrate, metal film or field. Energies are static, with no zero-point or thermal terms, and with collinear spin and no spin–orbit coupling.", "search": "The learned potential PET-MAD-S 1.6 proposed the structures: it dropped the atom on up to ten spots of each face (or of one, where they're alike) and put it at 16 random places in the sheet, all within 3.9 Å of the defect's middle. The minima and tops given here were then relaxed in r²SCAN+rVV10, with every atom free and the cell fixed, the tops by a climbing elastic band. The atom was also dropped into the widest channel in r²SCAN+rVV10 itself. The path is the lowest over all those hops, which may be joined through copies by symmetry. Hops that looked far lower than the highest weren't climbed. No path was tried on which the atom stays behind in place of one of the sheet's, so a lower route may exist. The landings and the path were chosen on the coarser k-mesh. In choosing the deepest minimum, one more within 0.15 eV of the lowest was also compared on the finer one.", "lab_check": "The barriers are unchecked, as we found no measured one for a metal's passage through a known opening. Against related measurements, mostly on supported sheets or bulk crystals, r²SCAN+rVV10 missed two of our marks. Taking a top under the free atom's energy plus 0.3 eV as passable, it gave 4 of 5 reported outcomes (3 of them inferred with DFT's help), but not the only one that was blocked, Au at bilayer silica. For K on graphene it gave a binding 46% (0.46 eV) stronger, and a height just over 7% lower, than those on graphite, against marks of 25% and 7%. It met our marks on 6 bond lengths in graphene's holes (1.2% off on average; 4 are EXAFS fits of N-doped carbon powders) and on adatoms' sites and magnetism (5 of 6 right, but not Co's site).", "known_errors": "The search can miss a lower path or minimum. A second one, with other random starts and twice the effort, moved 5 of 58 random cases' barriers by over 0.1 eV: one down by 0.4 eV (53%), and four up by 8 to 14%. Another learned potential led DFT to a barrier over 0.1 eV lower in 2 of 27 (by 4 to 5%), and to such a deeper minimum in 1 of 28 (by 7% of its binding). Cells about twice as large moved 10 barriers by 0.05 eV on average (1.5% of their mean, but 45% of the smallest), and their binding energies by up to 7%, though the cases that depend most on the k-mesh weren't among them. In 4 cases VASP, on the same structures, differed by up to 0.02 eV in the barrier (at most 8%) and up to 0.13 eV in the binding energy (29% of that one).", "definitions": "A minimum counts if the guest has pulled none of the sheet's atoms from its place and lies within 4.7 Å of the defect's axis, or else only where no other was found. A landing is the lowest such one that an atom dropped from that side relaxed into, which can lie within the sheet, or at which the proposed paths stopped at over 2.2 Å from the middle on that side, if the way from there has the same top. A barrier is the path's top over that landing, so it leaves out the energy to get away again afterwards. The binding energy is the free atom's and the empty sheet's, less that of the deepest minimum that counts, which needn't lie on the path. A height is over the sheet's middle plane, as that lies about the atom. The solid metal is bcc Fe.", "empty_sheet": {"cell": "W26Se48", "unstrained_lattice_constant_A": 3.299, "faces_are_alike": true, "widest_straight_channel_radius_to_the_nuclei_A": 3.27, "cell_moment_muB": {"r²SCAN+rVV10": 0.0, "HSE06+rVV10": 0.0, "rev-vdW-DF2": 0.0, "RPBE": 0.0}, "highest_filled_and_lowest_empty_level_from_the_upper_vacuum_eV": {"r²SCAN+rVV10": [-5.24, -4.92], "HSE06+rVV10": [-5.53, -4.79]}, "about": "This is the lowest form that was found from starts near the plain cut. One whose atoms have hopped to other sites could be lower.", "largest_move_as_the_opening_relaxed_A": 0.46}, "free_atom_moment_muB": {"r²SCAN+rVV10": 4.0, "HSE06+rVV10": 4.0, "rev-vdW-DF2": 4.0, "RPBE": 4.0}, "outcome": "From above the atom relaxes as far as it does from below, so no barrier was found on the way in. What holds it back is the depth of its minimum. In r²SCAN+rVV10 the opening holds the atom 4.1 eV more tightly than the perfect sheet does, so getting away costs more than passing.", "energies": {"barrier_from_above_eV": {"r²SCAN+rVV10": 0.0}, "binding_energy_eV": {"r²SCAN+rVV10": 5.38, "HSE06+rVV10": 4.94, "rev-vdW-DF2": 5.34, "RPBE": 4.86}, "deepest_minimum_over_the_solid_metal_eV": {"r²SCAN+rVV10": -0.5}, "deepest_minimum_over_an_adatom_on_the_perfect_sheet_eV": {"r²SCAN+rVV10": -4.1, "HSE06+rVV10": -4.59, "rev-vdW-DF2": -3.8, "RPBE": -4.03}}, "agreement": {"binding_energy": "The 4 functionals span 0.52 eV (10% of r²SCAN+rVV10's value), and agree on the sign."}, "landing_from_above": {"height_A": 0.0, "nearest_neighbours_A": {"W": [2.83, 2.83, 3.07, 3.07]}, "guest_hirshfeld_moment_muB": 3.62, "guest_bader_charge_e": 0.37, "largest_move_of_a_sheet_atom_A": 0.3, "cell_moment_muB": {"r²SCAN+rVV10": 2.0, "HSE06+rVV10": 2.0, "rev-vdW-DF2": 2.0, "RPBE": 2.0}, "highest_filled_and_lowest_empty_level_from_the_upper_vacuum_eV": {"r²SCAN+rVV10": [-5.26, -5.11], "HSE06+rVV10": [-5.5, -5.0]}}, "structures": {"about": "Cartesian positions in Å, from r²SCAN+rVV10, of the guest and of 24 of the sheet's atoms about its way.", "cell": [[14.846, 8.572, 0.0], [-14.846, 8.572, 0.0], [0.0, 0.0, 17.0]], "empty": ["W 3.24 -0.38 0.00", "Se 4.90 -1.01 1.70", "Se 4.90 -1.01 -1.70", "Se -2.94 1.70 1.58", "Se -2.94 1.70 -1.58", "W -1.34 2.98 0.00", "Se -1.60 4.74 1.70", "Se -1.60 4.74 -1.70", "W 1.35 2.98 0.00", "Se 2.91 1.67 1.58", "Se 2.91 1.67 -1.58", "Se 1.60 4.74 1.71", "Se 1.60 4.74 -1.71", "W -1.91 -2.66 0.00", "Se 0.01 -3.35 1.58", "Se 0.01 -3.35 -1.58", "W 1.95 -2.62 0.00", "Se 3.32 -3.74 1.70", "Se 3.32 -3.74 -1.70", "Se -3.31 -3.75 1.71", "Se -3.31 -3.75 -1.71", "Se -4.90 -0.99 1.70", "Se -4.90 -0.99 -1.70", "W -3.25 -0.33 0.00"], "landing_from_above": ["Fe -0.01 0.21 0.00", "W 3.04 -0.17 0.00", "Se 4.80 -0.92 1.65", "Se 4.80 -0.92 -1.65", "Se -3.04 1.75 1.65", "Se -3.04 1.75 -1.65", "W -1.38 2.68 0.00", "Se -1.59 4.60 1.64", "Se -1.59 4.60 -1.64", "W 1.38 2.68 0.00", "Se 3.03 1.75 1.65", "Se 3.03 1.75 -1.65", "Se 1.59 4.60 1.65", "Se 1.59 4.60 -1.64", "W -1.72 -2.55 0.00", "Se 0.00 -3.46 1.63", "Se 0.00 -3.46 -1.63", "W 1.72 -2.55 0.00", "Se 3.22 -3.70 1.65", "Se 3.22 -3.70 -1.65", "Se -3.22 -3.70 1.65", "Se -3.22 -3.70 -1.65", "Se -4.80 -0.92 1.65", "Se -4.80 -0.92 -1.65", "W -3.05 -0.17 0.00"]}, "run_times": ["relaxation with r²SCAN+rVV10 in our DFT code (3 atoms): 8 s on 8 vCPUs (AMD EPYC).", "starting structures, relaxed by the learned potential PET-MAD-S 1.6 (74 atoms): 56 s on 4 vCPUs (AMD EPYC).", "r²SCAN+rVV10 relaxations in our DFT code, with searches for lower electronic states, 24 runs (74 to 75 atoms): 590 to 4,547 s each on 16 vCPUs (AMD EPYC, Intel Xeon).", "a search for resting places and paths, by the learned potential PET-MAD-S 1.6 (75 atoms): 260 s on 8 vCPUs (AMD EPYC).", "single points in our DFT code, with searches for lower electronic states, by r²SCAN+rVV10, rev-vdW-DF2, RPBE, 4 runs (1 to 75 atoms): 396 to 3,264 s each on 16 vCPUs (AMD EPYC, AMD EPYC 9755, Intel Xeon).", "HSE06+rVV10 single point in our DFT code, started from r²SCAN+rVV10's, with searches for lower electronic states (75 atoms): 156 s on one H100.", "HSE06+rVV10 single point in our DFT code, started from r²SCAN+rVV10's, with searches for lower electronic states, 2 runs (1 to 74 atoms): 28 to 130 s each on one H200.", "r²SCAN+rVV10 relaxation of the solid metal in our DFT code (1 atoms): 9 s on 8 vCPUs (AMD EPYC)."]}